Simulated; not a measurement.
{"step": "(CH3)3CN* → CH3C(CH3)CH3* + N*", "face": "tetragonal WSi₂(112)", "about": "Part of a network of reactions for the thermal atomic layer deposition of WSi2 on itself. The slab was cut from the crystal at rev-vdW-DF2's lattice (a = 3.226, c = 7.858 Å), and is 8.4 Å thick, with its lowest 57% of atoms held and Si outermost. In rev-vdW-DF2 it had the lowest surface energy of 19 endings of 9 low-index faces that aren't polar, each in its smallest cell, at chemical potentials midway between those of the film's equilibria with its two neighbouring solids. In rev-vdW-DF2's tests of this slab with Cl, CO and an adatom, a finer k-mesh than the energies' moved an energy of adsorption by up to 0.005 eV (0.3%), a wider cell (where the site was the same) by 0.04 eV (2.4%), and more held layers by 0.09 eV (5.5%), where the percentages are of those energies' mean size. Its outer atoms shift off their symmetric places, in patterns that lie within 0.02 eV a cell of one another. The film is taken to be this form of the crystal, though it may grow in another, or be amorphous.", "method": "Plane-wave PAW DFT in our DFT code. rev-vdW-DF2 made the structures and vibrations, from starts that learned potentials proposed, and r²SCAN+rVV10, optB88-vdW and RPBE are single points on those structures. optB88-vdW is close kin to rev-vdW-DF2, so their agreement shows little, and RPBE has no dispersion, so it binds large fragments too weakly. A star marks what is adsorbed. Each fragment is alone in its cell on a clean face, where a film that grows is crowded and rough. Energies are electronic, with no zero-point energy unless they say so. The slab is W24Si60, with its lowest 48 atoms held, in a cell of 1.24 nm² by 25 Å, with a dipole correction. Its k-mesh is 2×2 shifted for structures and 3×3 for energies, which are extrapolated from a Gaussian smearing of 0.2 eV. Each energy had a search for lower electronic states. rev-vdW-DF2's also tested for a magnet, and the other methods have spin only where it found one. Wavenumbers are with the slab held still, so by the reduced mass the stretch of a bond to one of its atoms is too low, by up to about half where that atom is much the lighter. Reactants and products are each at their lowest found, and apart, from runs that aren't among those timed here. Atoms count as bonded within 1.22 times the sum of their covalent radii plus 0.1 Å, and hollows of different stacking aren't told apart.", "search": "The learned potential PET-MAD began 18 scans and 40 guesses with the bonds half made, and refined the lowest, which it also tried at 24 other places. Another learned potential climbed from 32 copies of the lowest tops. DFT tried 4 of the lowest paths, and a lower one may exist. Moves between sites and conformers are taken to be faster than the step. One calculator jumped between all these structures, which is the likely cause of any warning on its trajectory's energy.", "known_errors": ["Against 15 barriers of small molecules on Ru, Rh, Ir and NiAl, derived from measurements (three are those of functionals that match molecular beams, one of them RPBE), the mean absolute error was 0.41 eV (46% of the mean size) in rev-vdW-DF2, 0.50 (55%) in r²SCAN+rVV10, 0.35 (39%) in optB88-vdW and 0.16 (18%) in RPBE. On average rev-vdW-DF2 put the 7 from the gas 0.56 eV (77%) too low, the 5 splittings on the surface 0.29 eV (31%) too low and the 3 recombinations 0.28 eV (22%) too high. In rev-vdW-DF2, 29 differences between them of over 0.2 eV (0.87 on average) were 58% off, and 86% had the right sign. So rev-vdW-DF2 missed our pass mark (0.2 eV and 25%, with differences under 50% off and 85% right in sign). RPBE met it. Trends between faces are barely tested. No measured case had a halogen, a precursor or a large ligand, or was on Mo or a silicide.", "A random 162 steps were searched again on PET-MAD alone, about three times as hard and from another seed. In rev-vdW-DF2 its top was over 0.1 eV lower (about 14% of a typical barrier) in 24, and that much higher in 11. Only 10 of the lower ones were converged saddles that lead to the products, and those were at most 0.5 eV lower.", "As a test of the program alone, VASP made r²SCAN+rVV10 single points on the same structures for 1099 steps of smaller fragments without spin. Its barriers differed from our DFT code's by a mean 0.004 eV (0.6% of their mean size), and by at most 0.03."], "outcome": "The top is a saddle that was converged on DFT's forces, with a negative curvature along its mode. DFT relaxations from its two sides gave the structures before and after it. Those could stop at 0.05 eV/Å, so either may be a shelf and no true minimum. The saddle's mode hardly changes the reacting C–N distance, so it's mainly another motion, such as a turn, a slide or an approach to the slab.", "top_above_the_reactants_eV": {"r²SCAN+rVV10": 1.48, "optB88-vdW": 1.38, "RPBE": 1.05}, "reaction_energy_eV": {"rev-vdW-DF2": -0.66, "r²SCAN+rVV10": -0.71, "optB88-vdW": -0.72, "RPBE": -0.87, "range": "0.21 eV, 28% of their mean size (0.06 eV without RPBE)", "signs": "agree"}, "rates": {"about": "By transition-state theory, at kT/h over the highest in free energy of the top and the two sides, with no tunnelling, diffusion or count of equivalent paths. Where two fragments meet, a constant is per site, and is to be multiplied by both coverages. The adsorbate's atoms vibrate harmonically on a rigid slab, with imaginary modes and those under 50 cm⁻¹ raised to that, which understates the entropy of what is loosely bound.", "°C": [200, 300, 400], "forward": {"rev-vdW-DF2_zero_point_change_to_the_top_eV": -0.13, "rev-vdW-DF2_prefactor_over_the_top_at_300_°C_per_s": "1.3e+14", "log10_rate_constant_per_s": {"rev-vdW-DF2": [-0.2, 2.4, 4.2], "r²SCAN+rVV10": [-0.4, 2.3, 4.1], "optB88-vdW": [0.7, 3.2, 4.9], "RPBE": [4.2, 6.0, 7.3], "range": [4.6, 3.7, 3.2], "range_without_RPBE": [1.1, 0.9, 0.8]}}, "backward": {"rev-vdW-DF2_zero_point_change_to_the_top_eV": -0.09, "rev-vdW-DF2_prefactor_over_the_top_at_300_°C_per_s": "3.6e+13", "log10_rate_constant_per_s": {"rev-vdW-DF2": [-8.3, -4.4, -1.7], "r²SCAN+rVV10": [-8.9, -4.9, -2.1], "optB88-vdW": [-8.0, -4.2, -1.5], "RPBE": [-6.1, -2.6, -0.2], "range": [2.8, 2.3, 1.9], "range_without_RPBE": [0.9, 0.7, 0.6]}}}, "in_rev-vdW-DF2": {"apart": {"(CH3)3CN*": "N to 2 Si and 1 W", "CH3C(CH3)CH3*": "C to 1 Si", "N*": "N to 2 Si and 1 W"}, "along_the_path": {"before": {"eV_against_the_top_on_the_structures_mesh": -1.53, "parting_C5–N14_Å": 1.53, "bonded": "N to 2 Si and 1 W"}, "top": {"eV_against_the_top_on_the_structures_mesh": 0.0, "parting_C5–N14_Å": 2.89, "bonded": "N to 2 Si and 1 W"}, "after": {"eV_against_the_top_on_the_structures_mesh": -2.01, "parting_C5–N14_Å": 2.9, "bonded": "C to 1 Si; N to 2 Si and 1 W"}}, "at_the_top": {"bonds_to_the_slab_Å": {"N14–Si(s)": [1.74, 1.76], "N14–W(s)": [2.13]}, "own_bonds_Å": {"C1–C5": 1.48, "C5–C10": 1.48}, "bader_charge_e": -1.76, "bader_charges_e": {"C1": 0.02, "C5": 0.01, "C6": -0.0, "C10": 0.02, "N14": -1.97}, "work_function_eV": {"clean": 4.63, "with_it": 3.91}, "d_band_centre_of_the_bonded_atoms_when_clean_eV": -0.31, "moment_of_the_cell_μB": 0.65, "largest_move_of_a_slab_atom_Å": 0.42, "wavenumbers_cm-1": "57i 22 46 86 110 138 200 215 226 338 383 385 399 498 706 759 863 878 934 969 1003 1040 1260 1275 1318 1332 1343 1375 1394 1406 1411 1437 1440 2746 2826 2852 2871 2913 2947 3017 3018 3024", "structure_Å": "C1 0.00 0.00 3.51; H2 0.99 -0.34 3.17; H3 0.04 -0.04 4.62; H4 -0.15 1.05 3.22; C5 -1.08 -0.89 3.03; C6 -2.44 -0.40 2.76; H7 -2.82 -0.81 1.79; H8 -3.16 -0.79 3.51; H9 -2.51 0.70 2.73; C10 -0.92 -2.36 3.18; H11 0.13 -2.68 3.14; H12 -1.51 -2.90 2.42; H13 -1.33 -2.67 4.17; N14 -0.20 -1.63 0.38; W(s) -1.63 -1.73 -1.19; Si(s) 0.92 -2.63 -0.49; Si(s) -0.12 0.10 0.11"}}, "notes": ["The top's structure and vibrations were found without spin. Its single point has spin, which lowers it by 0.06 eV in rev-vdW-DF2."], "run_times": ["a search for a fragment's poses with the learned potential PET-MAD (98 atoms): 665 s on 16 vCPUs (AMD EPYC).", "a search for a step's saddles with the learned potential PET-MAD (98 atoms): 1,892 s on 16 vCPUs (AMD EPYC).", "rev-vdW-DF2 search for a saddle and its ends in our DFT code, with the learned potential PET-MAD choosing the steps, 3 runs (98 atoms): 1,281 to 2,787 s each on 16 vCPUs (AMD EPYC, Intel Xeon).", "rev-vdW-DF2 relaxation of a slab in our DFT code (84 atoms): 26 s on 16 vCPUs (AMD EPYC).", "rev-vdW-DF2 single point on a slab in our DFT code, with a search for lower electronic states, 3 runs (84 to 98 atoms): 16 to 542 s each on 16 vCPUs (AMD EPYC).", "r²SCAN+rVV10 single point on a slab in our DFT code, with a search for lower electronic states, 2 runs (84 to 98 atoms): 82 to 1,033 s each on 16 vCPUs (AMD EPYC, Intel Xeon).", "optB88-vdW single point on a slab in our DFT code, with a search for lower electronic states, 2 runs (84 to 98 atoms): 29 to 326 s each on 16 vCPUs (AMD EPYC, Intel Xeon).", "RPBE single point on a slab in our DFT code, with a search for lower electronic states, 2 runs (84 to 98 atoms): 19 to 235 s each on 16 vCPUs (AMD EPYC, Intel Xeon).", "searches for saddles and their ends with a learned potential, and not DFT (98 atoms): 12 s on one shared H100.", "rev-vdW-DF2 force constants of an adsorbate by finite differences in our DFT code, 3 runs (98 atoms): 280 to 969 s each on 16 vCPUs (AMD EPYC, Intel Xeon).", "rev-vdW-DF2 relaxation of a held top in our DFT code, with the learned potential PET-MAD choosing the steps (98 atoms): 214 s on 16 vCPUs (Intel Xeon)."]}